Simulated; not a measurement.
{"formula": "BaAg2Te2", "space_group": "Pnma", "property": "phonon spectrum", "method": {"name": "harmonic phonons by finite displacements in r²SCAN+rVV10", "program": "Our DFT code for the forces and phonopy 4.13 for the interpolation, with our own scripts for the force constants and sums", "known_error": "In our tests of r²SCAN, 11 of 136 crystals with a measured structure had an imaginary mode, and in 7 crystals whose lowest mode was at 20i to 73i cm⁻¹, VASP's lay within 9 cm⁻¹ of it."}, "notes": ["The LO–TO splitting is from Born charges and ε∞ found by perturbation theory in our DFT code with r²SCAN.", "The zone's boundary is listed only where a wave doubles the cell.", "A negative frequency is an imaginary one.", "Wavevectors q are in the reciprocal axes of the conventional cell.", "The values leave out spin–orbit coupling.", "The remaining notes are on the crystal's structure and ground state.", "r²SCAN+rVV10 puts Cu's and Ag's filled d levels too high, so such a compound's gap is typically 0.6 to 1.1 eV too narrow, and can close.", "With spin–orbit coupling a gap in r²SCAN+rVV10 is usually too narrow, so it needn't be nearer the real one than the gap without."], "caution": "Some of these results are doubtful; see the notes after them.", "values": {"has_imaginary_modes": true, "most_imaginary_frequency_cm-1": -7, "most_imaginary_at": "q = (1/3, 0, 0)", "highest_frequency_cm-1": 149, "optical_frequencies_at_gamma_cm-1": [5, 5, 27, 30, 32, 33, 35, 38, 39, 42, 45, 46, 52, 54, 56, 60, 66, 67, 68, 68, 70, 72, 73, 75, 76, 78, 79, 80, 83, 83, 85, 92, 94, 95, 97, 98, 99, 100, 102, 105, 109, 112, 120, 127, 128, 130, 132, 132, 133, 134, 136, 137, 138, 139, 139, 145, 149], "frequencies_at_zone_boundary_cm-1": {"q = (1/2, 0, 1/2)": [-6, -6, 20, 20, 26, 26, 29, 29, 30, 30, 44, 44, 48, 48, 57, 57, 58, 58, 60, 60, 64, 64, 66, 66, 69, 69, 74, 74, 77, 77, 80, 80, 82, 82, 87, 87, 97, 97, 99, 99, 102, 102, 118, 118, 118, 118, 127, 127, 132, 132, 135, 135, 135, 135, 136, 136, 142, 142, 147, 147], "q = (1/2, 0, 0)": [-5, -5, 23, 23, 24, 24, 30, 30, 32, 32, 38, 38, 46, 46, 50, 50, 56, 56, 60, 60, 66, 66, 68, 68, 74, 74, 75, 75, 78, 78, 82, 82, 88, 88, 93, 93, 98, 98, 100, 100, 101, 101, 109, 109, 117, 117, 127, 127, 132, 132, 134, 134, 135, 135, 137, 137, 142, 142, 147, 147], "q = (0, 0, 1/2)": [2, 2, 20, 20, 20, 20, 29, 29, 33, 33, 37, 37, 50, 50, 56, 56, 57, 57, 61, 61, 65, 65, 66, 66, 70, 70, 74, 74, 78, 78, 81, 81, 83, 83, 88, 88, 96, 96, 97, 97, 103, 103, 118, 118, 122, 122, 127, 127, 130, 130, 133, 133, 137, 137, 137, 137, 141, 141, 148, 148], "q = (1/2, 1/2, 0)": [25, 25, 25, 25, 44, 44, 44, 44, 47, 47, 47, 47, 52, 52, 52, 52, 57, 57, 57, 57, 71, 71, 71, 71, 76, 76, 76, 76, 82, 82, 82, 82, 94, 94, 94, 94, 101, 101, 101, 101, 112, 112, 112, 112, 122, 122, 122, 122, 137, 137, 137, 137, 142, 142, 142, 142, 146, 146, 146, 146], "q = (1/2, 1/2, 1/2)": [25, 25, 25, 25, 44, 44, 44, 44, 47, 47, 47, 47, 51, 51, 51, 51, 57, 57, 57, 57, 73, 73, 73, 73, 76, 76, 76, 76, 80, 80, 80, 80, 94, 94, 94, 94, 102, 102, 102, 102, 112, 112, 112, 112, 122, 122, 122, 122, 137, 137, 137, 137, 142, 142, 142, 142, 146, 146, 146, 146], "q = (0, 1/2, 0)": [26, 26, 30, 30, 43, 43, 44, 44, 45, 45, 49, 49, 52, 52, 54, 54, 55, 55, 57, 57, 69, 69, 72, 72, 76, 76, 77, 77, 82, 82, 83, 83, 91, 91, 95, 95, 101, 101, 103, 103, 111, 111, 112, 112, 120, 120, 123, 123, 137, 137, 137, 137, 141, 141, 143, 143, 145, 145, 147, 147], "q = (0, 1/2, 1/2)": [28, 28, 28, 28, 43, 43, 44, 44, 47, 47, 48, 48, 49, 49, 54, 54, 55, 55, 56, 56, 71, 71, 75, 75, 76, 76, 77, 77, 78, 78, 81, 81, 92, 92, 98, 98, 101, 101, 103, 103, 111, 111, 113, 113, 120, 120, 123, 123, 137, 137, 138, 138, 141, 141, 143, 143, 145, 145, 147, 147]}, "dispersion_cm-1": {"(ζ, 0, 0)": {"ζ = 0": [0, 0, 0, 5, 5, 27, 30, 32, 33, 35, 39, 39, 42, 45, 46, 52, 54, 56, 59, 66, 67, 68, 68, 70, 73, 75, 76, 76, 79, 80, 83, 83, 83, 85, 94, 95, 97, 97, 98, 100, 102, 105, 107, 109, 112, 120, 127, 128, 132, 132, 133, 133, 134, 137, 138, 139, 139, 143, 145, 149], "ζ = 1/4*": [-7, 3, 12, 15, 22, 28, 29, 31, 32, 33, 33, 41, 41, 45, 51, 51, 55, 57, 61, 63, 67, 67, 68, 70, 70, 71, 75, 76, 79, 80, 82, 83, 85, 88, 92, 97, 97, 97, 98, 100, 101, 105, 108, 109, 114, 119, 127, 127, 132, 132, 133, 134, 134, 137, 137, 138, 141, 143, 146, 149], "ζ = 1/2": [-5, -5, 23, 23, 24, 24, 30, 30, 32, 32, 38, 38, 46, 46, 50, 50, 56, 56, 60, 60, 66, 66, 68, 68, 74, 74, 75, 75, 78, 78, 82, 82, 88, 88, 93, 93, 98, 98, 100, 100, 101, 101, 109, 109, 117, 117, 127, 127, 132, 132, 134, 134, 135, 135, 137, 137, 142, 142, 147, 147]}, "(0, ζ, 0)": {"ζ = 0": [0, 0, 0, 5, 5, 27, 30, 32, 33, 35, 38, 39, 42, 45, 46, 52, 54, 56, 59, 66, 67, 68, 70, 71, 72, 73, 75, 76, 78, 79, 80, 83, 83, 85, 92, 94, 95, 98, 99, 100, 102, 105, 109, 110, 112, 120, 127, 130, 132, 132, 133, 134, 136, 137, 138, 139, 139, 141, 145, 149], "ζ = 1/24*": [-1, 5, 9, 10, 11, 27, 31, 32, 33, 35, 38, 39, 42, 44, 46, 52, 54, 57, 59, 66, 67, 68, 70, 71, 72, 73, 76, 77, 78, 79, 79, 83, 83, 85, 92, 94, 95, 96, 99, 101, 102, 105, 109, 111, 112, 120, 127, 129, 131, 132, 133, 135, 136, 137, 139, 139, 140, 140, 146, 149], "ζ = 1/4*": [22, 25, 27, 29, 30, 36, 38, 39, 40, 43, 47, 49, 49, 51, 55, 57, 57, 60, 61, 63, 65, 65, 70, 73, 74, 75, 76, 77, 80, 82, 83, 84, 84, 85, 91, 93, 93, 97, 101, 101, 107, 111, 111, 113, 115, 121, 123, 123, 132, 133, 134, 136, 139, 139, 142, 142, 145, 145, 147, 148], "ζ = 1/2": [26, 26, 30, 30, 43, 43, 44, 44, 45, 45, 49, 49, 52, 52, 54, 54, 55, 55, 57, 57, 69, 69, 72, 72, 76, 76, 77, 77, 82, 82, 83, 83, 91, 91, 95, 95, 101, 101, 103, 103, 111, 111, 112, 112, 120, 120, 123, 123, 137, 137, 137, 137, 141, 141, 143, 143, 145, 145, 147, 147]}, "(0, 0, ζ)": {"ζ = 0": [0, 0, 0, 5, 5, 27, 30, 32, 33, 35, 38, 39, 42, 45, 46, 53, 54, 56, 60, 66, 67, 68, 68, 70, 72, 73, 75, 77, 78, 79, 80, 83, 85, 85, 92, 94, 95, 97, 98, 99, 100, 102, 105, 109, 120, 127, 128, 130, 131, 132, 133, 134, 136, 137, 137, 138, 139, 142, 145, 149], "ζ = 1/4*": [3, 4, 11, 11, 22, 26, 27, 32, 33, 33, 33, 42, 43, 47, 48, 55, 56, 58, 62, 65, 66, 66, 67, 69, 70, 72, 75, 77, 78, 79, 80, 82, 82, 85, 86, 94, 95, 96, 97, 97, 101, 105, 110, 114, 119, 127, 128, 129, 130, 132, 132, 134, 136, 137, 137, 138, 139, 142, 146, 149], "ζ = 1/2": [2, 2, 20, 20, 20, 20, 29, 29, 33, 33, 37, 37, 50, 50, 56, 56, 57, 57, 61, 61, 65, 65, 66, 66, 70, 70, 74, 74, 78, 78, 81, 81, 83, 83, 88, 88, 96, 96, 97, 97, 103, 103, 118, 118, 122, 122, 127, 127, 130, 130, 133, 133, 137, 137, 137, 137, 141, 141, 148, 148]}}, "density_of_states": {"bin_width_cm-1": 10, "percent_of_modes": [0, 1, 7, 5, 8, 10, 6, 11, 9, 7, 5, 7, 5, 9, 10], "percent_imaginary": "<0.1"}, "mean_frequency_cm-1": null, "zero_point_energy_meV_per_atom": null, "vibrational_entropy_J_per_K_mol_atoms": null, "isochoric_heat_capacity_J_per_K_mol_atoms": null}, "structure": {"cell": {"a": 10.908, "b": 4.602, "c": 11.824}, "sites": [["Ag", "4c", 0.0566, 0.25, 0.0816], ["Ag", "4c", 0.0574, 0.25, 0.5475], ["Ba", "4c", 0.2543, 0.25, 0.8066], ["Te", "4c", 0.3149, 0.25, 0.5196], ["Te", "4c", 0.4794, 0.25, 0.1886]], "relaxed_in": "r²SCAN+rVV10", "starting_structure": "a calculated one from the Materials Project"}, "ground_state": {"method": "r²SCAN+rVV10", "program": "our DFT code", "energy_above_hull_meV_per_atom": 0, "magnetic_order": "none"}, "notes_on_the_results": {"notes": ["The force constants are from frozen waves at 9 distinct wavevectors, on a superlattice that is at least 18 Å across. One more wave was calculated, where the interpolation was imaginary.", "There are imaginary modes at 3 of the 10 wavevectors that were calculated. The lowest calculated mode is 7i cm⁻¹ at q = (1/3, 0, 0). It has 41% of its kinetic energy on Ag, 41% on Te and 18% on Ba, and moves the atoms mostly along b. Ag moves furthest. So the crystal would probably distort at 0 K, unless zero-point motion prevents it. Heat can make such a structure stable, which harmonic phonons can't show.", "The optical frequencies at Γ are without the shift of the longitudinal modes, which takes none above the highest.", "The sums over the modes don't count as values, since they need every mode to be real. With every imaginary mode taken as a real one of the same size, the sums over the zone give a mean frequency of 85 cm⁻¹, a zero-point energy of 15.8 meV per atom, and at 298 K an entropy of 50.6 and a heat capacity of 24.5 J/(K·mol of atoms).", "The dispersion's lines are in the reciprocal axes of the conventional cell, and run from Γ up to the wave that doubles the primitive cell. A point with * is interpolated, which is least sure for the lowest branches, and can make a real mode imaginary. At ζ = 0 the longitudinal modes have their shift for that direction. Here the interpolation may well make the lowest modes too soft.", "The remaining notes are on the crystal's structure and ground state.", "An estimate puts this formula's other structure higher. It rests on a stored DFT result in VASP's r²SCAN+rVV10, shifted by a fit to the scale of our DFT code's r²SCAN+rVV10. Only the shift depends on a structure that a learned potential relaxed.", "The ground state's band edges weren't searched for again with spin–orbit coupling, so its gap with that may be too wide."]}, "run_times": {"this_property": ["Our DFT code, r²SCAN+rVV10 single point, 104 runs: from 17 s (20 atoms, 63 k-points) to 3.6 min (60 atoms, 21 k-points) on 16 vCPUs, summing to 2.7 h.", "Our DFT code, r²SCAN+rVV10 single point, 30 runs (80 atoms, 12 k-points): 1.7 to 8.6 min each on 16 vCPUs, summing to 2.1 h.", "Our DFT code, r²SCAN DFPT permittivity and Born charges with their ground state (20 atoms, 40 k-points, 160-point k-mesh for the density and further k-points of its own for the field's response): 7.4 min on 16 vCPUs (AMD EPYC).", "phonopy, phonon spectrum and thermal properties from given force constants (20 atoms): 4 s on 4 vCPUs (AMD EPYC).", "phonopy, phonon density of states from given force constants (20 atoms): 2 s on 4 vCPUs (AMD EPYC).", "phonopy, phonon dispersion from given force constants (20 atoms): 2 s on 4 vCPUs (AMD EPYC).", "Together these used 79 vCPU-hours."]}}